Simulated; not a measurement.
{"formula": "PbHg2S2I2", "space_group": "P4/mbm", "property": "relaxed structure and formation energy", "method": {"name": "r²SCAN+rVV10", "program": "dft"}, "notes": ["A learned potential took the relaxation's first steps, and DFT finished it. No distortion of lower symmetry was looked for, except any that an order of spins or orbitals brings, so the crystal may be unstable against one.", "The values with spin–orbit coupling rest on a further run, with no atom moved. All the others leave it out. In our tests on four compounds of Pb, formation energies lay 0.12 eV per atom below measured enthalpies on average without the coupling, and 0.03 below with it.", "The hull is built from a list of measured and predicted phases of these elements, in the same method. Most of those were relaxed by a learned potential and then loosely by DFT, which in a few left the potential's cell as it was.", "Without spin–orbit coupling, which lowers free atoms of Tl, Pb, Bi and Po, the cohesive energy is too high.", "A label such as I1 counts that element's sites, in the structure's order.", "Our list of phases has no other structure of this formula, so none was compared.", "Without spin–orbit coupling, the gap in r²SCAN+rVV10 of a compound of Pb, Bi or Po can be far wider than the real one, as it is in PbTe and Bi₂Te₃.", "With spin–orbit coupling a gap in r²SCAN+rVV10 is usually too narrow, so it needn't be nearer the real one than the gap without."], "caution": "Some of these results are doubtful; see the notes after them.", "values": {"formation_energy_eV_per_atom": -0.453, "energy_above_hull_meV_per_atom": 0, "cohesive_energy_eV_per_atom": 2.4, "band_gap_eV": 1.8, "gap_is_direct": false, "least_direct_gap_eV": 1.89, "density_g_per_cm3": 7.25, "volume_Å3_per_atom": 30.3, "magnetic_order": "none", "formation_energy_with_spin_orbit_eV_per_atom": -0.415, "band_gap_with_spin_orbit_eV": 1.44, "least_direct_gap_with_spin_orbit_eV": 1.44, "dimensions_of_bonding": 3, "is_polar": false, "nearest_neighbours_Å": {"Hg–S": 2.39, "Pb–S": 3.0, "Hg–I": 3.31, "Pb–I": 3.36}, "neighbours": {"Pb": "4 S at 3.00 Å and 3 I (1 at 3.36 and 2 at 3.45 Å)", "Hg": "2 S at 2.39 and 2.40 Å (171° apart) and 4 I (2 at 3.31 and 2 at 3.45 Å)", "S": "2 Hg at 2.39 and 2.40 Å (99° apart) and 2 Pb at 3.00 Å", "I1": "8 Hg at 3.45 Å", "I2": "4 Pb at 3.45 Å", "I3": "4 Hg at 3.31 Å and 1 Pb at 3.36 Å"}, "shortest_distances_of_other_pairs_Å": {"Hg–Hg": 3.63}, "lowest_mixture_of_other_formulas": [{"formula": "HgS", "space_group": "P3_221", "share_of_atoms": 0.571, "formation_energy_eV_per_atom": -0.242, "structure_is_from": "the Materials Project"}, {"formula": "PbI2", "space_group": "P6_3mc", "share_of_atoms": 0.429, "formation_energy_eV_per_atom": -0.732, "structure_is_from": "the Materials Project"}], "energy_above_that_mixture_meV_per_atom": -2}, "measured": ["Measured on Hg2PbS2I2 (tetragonal): density 7.349 g/cm³ (X-ray density)."], "structure": {"cell": {"a": 13.591, "c": 4.593}, "sites": [["Pb", "4g", 0.1339, 0.6339, 0], ["Hg", "8j", 0.0873, 0.1677, 0.5], ["S", "8j", 0.0743, 0.7627, 0.5], ["I", "2a", 0, 0, 0], ["I", "2c", 0, 0.5, 0.5], ["I", "4g", 0.3086, 0.8086, 0]], "relaxed_in": "r²SCAN+rVV10", "before_relaxation": {"source": "a calculated one from the Materials Project", "space_group": "P4/mbm", "cell": {"a": 13.817, "c": 4.711}, "sites": [["Pb", "4g", 0.1367, 0.6367, 0], ["Hg", "8j", 0.0862, 0.1676, 0.5], ["S", "8j", 0.0754, 0.7631, 0.5], ["I", "2a", 0, 0, 0], ["I", "2c", 0, 0.5, 0.5], ["I", "4g", 0.3056, 0.8056, 0]]}}, "notes_on_the_results": {"notes": ["Through its 4 S and 3 I, Pb shares faces with 2 Pb, edges with 1 Pb and 4 Hg, and corners with 2 Pb and 4 Hg. Through its 2 S and 4 I, Hg shares faces with 2 Hg, edges with 2 Pb and 4 Hg, and corners with 2 Pb and 8 Hg (Hg–I–Hg 116 to 180°).", "The formation energy is relative to fcc Pb, solid Hg, orthorhombic S₈ and solid I₂.", "The relaxed crystal is itself among the listed phases, one from the Materials Project, and the Materials Project or the COD lists a sample in its space group.", "No moments survive from a start with parallel spins.", "The band gap is indirect, from A to Γ. The least direct gap lies at Γ.", "Its band edges weren't searched for again with spin–orbit coupling, so its gap with that may be too wide."], "on_the_method": {"known_error": "On compounds with a large volume per atom in our tests, it missed measured formation enthalpies by 0.06 eV per atom and volumes by 1.7% on average. Its competing phases and elements may have used any of our builds. Put on one zero, their energies agreed within 0.13 meV per atom in nine of ten, but about one magnetic run in fifty ended in another state."}}, "run_times": {"relaxation_and_ground_state": ["The learned potential PET-MAD, first guess at the structure, which DFT may not use (28 atoms): 19 s on 4 vCPUs (AMD EPYC).", "r²SCAN+rVV10 single point, 2 runs (28 atoms): 24 s (6 k-points) and 50 s (12 k-points, spin-polarised) on 4 vCPUs.", "r²SCAN+rVV10 relaxation, 2 runs (28 atoms): 26 s (72 k-points, 2 steps) and 40 s (12 k-points, 7 steps) on 16 vCPUs (Intel Xeon).", "r²SCAN+rVV10 single point with band energies, 2 runs (28 atoms, 12 k-points): 14 s (bands at 20 k-points) and 62 s (bands at 50 k-points) on 16 vCPUs.", "r²SCAN+rVV10+SOC single point with band energies (28 atoms, 6 k-points, bands at 11 k-points): 41 s on 16 vCPUs (Intel Xeon).", "Together these used 55 vCPU-minutes."]}}